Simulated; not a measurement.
{"formula": "RbTi2Cl6", "space_group": "C2/m", "property": "band gap", "method": {"name": "HSE06, without phonons or spin–orbit coupling", "program": "dft", "known_error": "In our tests on 44 magnetic insulators of 3d metals, HSE06 missed the measured gap, mostly an edge of absorption, by 0.7 eV on average, and was usually too wide."}, "notes": ["HSE06 can hold up moments and open a false gap in a compound that is really a metal, as many with one d electron or a mixed valence are.", "Coordinates of k are in the reciprocal axes of the conventional cell.", "The remaining notes are on the crystal's structure and ground state.", "r²SCAN+U+rVV10 can choose the wrong magnetic order, or give one to a crystal that really has none.", "A U can give moments to a compound with one d electron that really has none, as it does the metal SrVO₃, and VO₂, whose ions really pair.", "With a U, an order of the d orbitals can distort a crystal far more than it really does."], "caution": "The crystal's structure or ground state is in some doubt; see the notes after the results.", "structure": {"cell": {"a": 6.388, "b": 10.772, "c": 7.497, "beta": 90.92}, "sites": [["Rb", "2a", 0, 0, 0], ["Ti", "4h", 0, 0.3411, 0.5], ["Cl", "4i", 0.3693, 0, 0.7056], ["Cl", "8j", 0.1705, 0.1756, 0.3173]], "relaxed_in": "r²SCAN+U+rVV10 (U = 1.4 eV on Ti)", "starting_structure": "a calculated one from the Alexandria database"}, "values": {"band_gap_eV": 0.99, "gap_type": "direct", "valence_top_at": "zone-boundary point k = (0, 0, 0.5)", "conduction_bottom_at": "zone-boundary point k = (0, 0, 0.5)", "least_direct_gap_eV": 0.99, "sizes_of_the_largest_moments_within_atomic_spheres_μB": {"Ti": 1.18}}, "ground_state": {"method": "r²SCAN+U+rVV10", "program": "dft", "energy_above_hull_meV_per_atom": 20, "band_gap_eV": 0.57, "magnetic_order": "ferromagnetic", "kind_of_order_is_decided_in_this_method": false}, "notes_on_the_results": {"notes": ["Both edges belong to the majority spin.", "The remaining notes are on the crystal's structure and ground state.", "The crystal's relaxation began in space group P-31m with 9 atoms in the primitive cell, and didn't keep that symmetry.", "The magnetic order is undecided, since the lowest states are too close to rank with confidence."]}, "run_times": {"this_property": ["HSE06 single point with band energies, 2 runs (9 atoms, 32 k-points, bands at 3 k-points, spin-polarised): 54 to 82 s each on 16 vCPUs (Intel Xeon).", "PBEsol+U single point, 2 runs (9 atoms, 12 k-points, spin-polarised): 8 to 17 s each on 4 vCPUs (Intel Xeon).", "PBEsol+U search for the lowest filling of the orbitals (9 atoms, 12 k-points, spin-polarised, light settings): 3.0 min on 4 vCPUs (Intel Xeon).", "Together these used 50 vCPU-minutes."]}}